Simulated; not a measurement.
{"formula": "FePt7Cu4", "space_group": "C2/m", "property": "relaxed structure and formation energy", "method": {"name": "r²SCAN", "program": "our DFT code", "known_error": "On magnetic metals in our tests, it missed measured formation enthalpies by 0.08 eV per atom and volumes by 2% on average. Its competing phases and elements may have used any of our builds. Put on one zero, their energies agreed within 0.13 meV per atom in nine of ten, but about one magnetic run in fifty ended in another state."}, "notes": ["A learned potential took the relaxation's first steps, and DFT finished it. No distortion of lower symmetry was looked for, except any that an order of spins or orbitals brings, so the crystal may be unstable against one.", "The values with spin–orbit coupling rest on a further run, with no atom moved and the spins started along c. All the others leave it out. In our tests on six compounds, our DFT code and VASP differed by 0.01 eV per atom on average in the coupling's effect on the formation energy.", "The hull is built from a list of measured and predicted phases of these elements, in the same method. Most of those were relaxed by a learned potential and then loosely by DFT, which in a few left the potential's cell as it was.", "In our tests the cohesive energies of 22 transition metals missed by 0.4 eV per atom on average, and a compound carries its elements' errors in proportion.", "The states at the Fermi level are averaged over about 0.1 eV.", "A label such as Pt1 counts that element's sites, in the structure's order.", "The formation energy is relative to ferromagnetic bcc Fe, fcc Pt and fcc Cu.", "Our list of phases has no other structure of this formula, so none was compared.", "r²SCAN puts the magnetic metals Cr, Fe and Co too low in energy beside many of their compounds, so one that has been made can seem unstable, most of all where that element is among its competing phases. In our tests, the formation energies of CoSb, Co₂P, Zr₂Co, HfCo₂, FeGe, FeSi and Cr₃Si lay about 0.1 to 0.2 eV per atom above measured ones, but those of Pt's alloys with Cr or Fe (CrPt₃, FePt, FePt₃ and Fe₃Pt) lay about as far below.", "r²SCAN can give a metal moments that are too large, or that the real one lacks, and can choose the wrong order."], "values": {"formation_energy_eV_per_atom": -0.177, "energy_above_hull_meV_per_atom": 45, "cohesive_energy_eV_per_atom": 5.18, "band_gap_eV": 0.0, "states_at_fermi_level_per_eV_per_atom": 0.53, "unenhanced_sommerfeld_coefficient_mJ_per_K2_per_mol_of_atoms": 1.24, "density_g_per_cm3": 16.62, "volume_Å3_per_atom": 13.95, "magnetic_order": "ferromagnetic", "kind_of_order_is_decided_in_this_method": true, "net_moment_μB_per_formula_unit": 4.78, "formation_energy_with_spin_orbit_eV_per_atom": -0.164, "band_gap_with_spin_orbit_eV": 0.0, "states_at_fermi_level_with_spin_orbit_per_eV_per_atom": 0.57, "dimensions_of_bonding": 3, "is_polar": false, "nearest_neighbours_Å": {"Fe–Pt": 2.61, "Cu–Cu": 2.64, "Pt–Cu": 2.64}, "neighbours": {"Fe": "8 Pt (2 at 2.61, 4 at 2.64 and 2 at 2.71 Å) and 4 Cu at 2.78 Å [cuboctahedron]", "Pt1 and Pt3": "6 Cu at 2.66 to 2.73 Å and 6 Pt at 2.68 to 2.80 Å [cuboctahedron]", "Pt2": "1 Fe at 2.61 Å, 5 Cu (2 at 2.64, 1 at 2.66 and 2 at 2.76 Å) and 6 Pt at 2.68 to 2.78 Å [cuboctahedron]", "Pt4": "3 Fe (2 at 2.64 and 1 at 2.71 Å), 4 Cu (1 at 2.67, 1 at 2.71 and 2 at 2.72 Å) and 5 Pt (4 at 2.72 and 1 at 2.80 Å) [cuboctahedron]", "Cu1": "1 Cu at 2.64 Å, 9 Pt at 2.64 to 2.73 Å and 2 Fe at 2.78 Å [cuboctahedron]", "Cu2": "3 Cu (1 at 2.64 and 2 at 2.76 Å) and 9 Pt at 2.66 to 2.76 Å [cuboctahedron]"}, "shortest_distances_of_other_pairs_Å": {"Fe–Fe": 3.87}, "lowest_mixture_of_other_formulas": [{"formula": "PtCu", "space_group": "R-3m", "share_of_atoms": 0.667, "formation_energy_eV_per_atom": -0.184, "structure_is_from": "the Materials Project"}, {"formula": "FePt3", "space_group": "Pm-3m", "share_of_atoms": 0.333, "formation_energy_eV_per_atom": -0.297, "structure_is_from": "the Materials Project"}], "energy_above_that_mixture_meV_per_atom": 45}, "structure": {"cell": {"a": 8.377, "b": 3.867, "c": 10.772, "beta": 106.38}, "sites": [["Fe", "2a", 0, 0, 0], ["Pt", "2c", 0, 0, 0.5], ["Pt", "4i", 0.0042, 0, 0.243], ["Pt", "4i", 0.3358, 0, 0.3387], ["Pt", "4i", 0.3375, 0, 0.0792], ["Cu", "4i", 0.3265, 0, 0.8286], ["Cu", "4i", 0.3328, 0, 0.5852]], "relaxed_in": "r²SCAN", "before_relaxation": {"source": "a calculated one from the Alexandria database", "space_group": "C2/m", "cell": {"a": 8.492, "b": 3.884, "c": 10.906, "beta": 106.93}, "sites": [["Fe", "2a", 0, 0, 0], ["Pt", "2c", 0, 0, 0.5], ["Pt", "4i", 0.0025, 0, 0.2433], ["Pt", "4i", 0.3343, 0, 0.3372], ["Pt", "4i", 0.3368, 0, 0.079], ["Cu", "4i", 0.3297, 0, 0.8308], ["Cu", "4i", 0.3333, 0, 0.5849]]}}, "run_times": {"relaxation_and_ground_state": ["The learned potential PET-OMat, first guess at the structure, which DFT may not use (12 atoms): 10 s on 4 vCPUs (AMD EPYC).", "Our DFT code, r²SCAN single point, 2 runs (12 atoms): 15 s (288 k-points, light settings) and 36 s (60 k-points, spin-polarised) on 4 vCPUs.", "Our DFT code, r²SCAN single point, 14 runs (spin-polarised): from 14 s (12 atoms, 288 k-points, light settings) to 3.0 min (24 atoms, 392 k-points) on 16 vCPUs (Intel Xeon), summing to 13 min.", "Our DFT code, r²SCAN relaxation (12 atoms, 240 k-points, spin-polarised, 5 steps): 33 s on 16 vCPUs (Intel Xeon).", "Our DFT code, r²SCAN single point with band energies (12 atoms, 784 k-points, bands at 314 k-points, spin-polarised): 1.7 min on 16 vCPUs (Intel Xeon).", "Our DFT code, r²SCAN single point with density of states (12 atoms, 120 k-points, 960-point k-mesh for the density of states, spin-polarised): 70 s on 16 vCPUs (Intel Xeon).", "Our DFT code, r²SCAN+SOC single point with density of states (12 atoms, 120 k-points, 960-point k-mesh for the density of states): 2.8 min on 16 vCPUs (Intel Xeon).", "Together these used 5.1 vCPU-hours."]}}